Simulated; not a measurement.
{"material": "amorphous Zr₆₆.₇Co₁₆.₆Fe₁₆.₆", "nominal_atomic_percent": {"Co": 16.6, "Fe": 16.6, "Zr": 66.7}, "how_its_cells_were_made": "The learned potential PET-OMat-S 1.0 cooled 6 melts of about 96 atoms (starting temperature 1700 to 2000 K) at 13 to 15 K/ps, with its pressure corrected to DFT's, to 45% of their starting temperature, and then to 300 K in a few ps. VASP, in r²SCAN at one k-point, with collinear spin from a ferromagnetic start, then relaxed each glass's atoms and volume at 0 K. So fast a quench leaves more disorder than a real glass has, and the composition may really crystallise or unmix.", "cell": "Number 3 of 6. One cell's values scatter about the glass's.", "atoms_in_the_cell": {"Co": 16, "Fe": 16, "Zr": 65}, "structure": {"method": "A learned potential's quench, relaxed in r²SCAN by VASP.", "cubic_cell_side_angstrom": 12.255, "positions_angstrom": {"Co": [[0.32, 9.09, 1.27], [3.8, 11.1, 7.15], [0.23, 8.9, 6.47], [12.16, 0.47, 10.2], [6.51, 11.89, 4.44], [12.23, 4.93, 4.79], [4.87, 9.92, 3.15], [7.01, 3.82, 4.71], [8.58, 10.25, 4.31], [11.83, 11.17, 1.76], [11.36, 6.14, 9.45], [10.34, 8.93, 9.98], [8.46, 10.62, 6.74], [9.09, 2.64, 4.2], [3.28, 5.58, 8.65], [11.2, 0.94, 4.82]], "Fe": [[8.65, 6.44, 7.02], [6.47, 10.71, 11.55], [6.15, 2.52, 8.2], [0.74, 1.62, 8.18], [8.85, 2.56, 1.27], [3.68, 1.58, 11.81], [9.75, 1.08, 10.34], [3.65, 10.85, 11.59], [4.66, 6.37, 1.55], [8.21, 1.28, 8.4], [9.02, 6.9, 1.09], [0.37, 4.54, 0.75], [9.46, 4.89, 4.86], [1.19, 2.53, 1.43], [6.27, 7.74, 10.34], [2.51, 9.65, 8.53]], "Zr": [[2.6, 9.52, 5.58], [11.22, 2.87, 6.17], [1.51, 12.15, 0.26], [1.61, 9.34, 11.17], [11.14, 5.99, 6.79], [1.4, 2.53, 10.8], [8.05, 0.37, 0.07], [9.97, 4.7, 12.18], [6.9, 1.62, 2.92], [11.28, 7.54, 11.85], [6.64, 5.93, 12.06], [0.39, 8.12, 3.96], [6.12, 11.87, 7.28], [1.06, 7.49, 8.51], [10.18, 8.82, 7.55], [1.24, 12.13, 6.4], [1.28, 4.26, 7.82], [8.56, 0.7, 5.61], [9.78, 0.17, 2.78], [2.01, 6.28, 5.76], [11.26, 3.12, 3.04], [10.11, 9.18, 2.18], [3.4, 2.0, 2.32], [4.24, 7.6, 7.43], [8.19, 8.76, 11.75], [4.0, 7.51, 3.71], [4.93, 8.82, 0.59], [5.91, 2.93, 0.46], [1.06, 5.45, 10.74], [10.61, 0.33, 7.85], [7.86, 3.13, 10.39], [4.29, 3.51, 9.92], [1.94, 7.1, 1.11], [7.23, 10.52, 2.25], [5.71, 0.67, 10.24], [1.76, 4.83, 3.05], [4.93, 4.5, 3.3], [5.55, 2.11, 5.49], [3.96, 12.05, 4.54], [4.92, 11.99, 1.11], [2.01, 2.66, 5.09], [3.8, 7.05, 10.59], [2.62, 12.12, 9.61], [4.33, 4.46, 6.62], [8.09, 4.68, 2.53], [6.97, 7.53, 2.69], [9.29, 7.79, 4.76], [2.49, 10.09, 2.35], [8.26, 3.76, 7.09], [6.09, 9.48, 5.26], [6.25, 5.59, 8.84], [11.02, 6.12, 2.58], [4.98, 9.86, 9.57], [10.99, 10.63, 5.1], [0.06, 10.5, 8.73], [10.8, 10.93, 11.63], [7.29, 8.42, 7.99], [0.79, 0.34, 3.27], [10.93, 3.51, 9.35], [3.3, 4.44, 0.39], [3.47, 1.65, 7.57], [6.66, 6.2, 5.56], [9.0, 6.4, 9.68], [11.2, 1.72, 0.29], [8.39, 10.97, 9.48]]}}, "density": {"method": "The volume that VASP's r²SCAN gave after the learned potential's quench.", "known_error": "Against 31 measured amorphous metals it was 3% high on average, and its root-mean-square error in a change was 9%.", "g_per_cm3": 7.01}}